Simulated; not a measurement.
{"formula": "Gd10C4Cl17", "space_group": "P-1", "property": "Bader charges", "method": {"name": "r²SCAN+rVV10, with Bader's analysis of the density", "program": "our DFT code", "known_error": "In our tests on over 100 crystals, our DFT code's and VASP's mean charges of an element differed by 0.01 e in the median, and by about 0.3 e at most, in perchlorates, where our DFT code's match a calculation with all the electrons."}, "notes": ["Sites are numbered by element in the order of the structure's list, and are given only where an element's atoms differ by 0.05 e or more.", "A Bader charge is not an oxidation state: in a salt it's usually smaller, and in an alloy it also counts how the atoms share the space.", "Our own script averages the atoms' charges, and gives any maximum of the density on a bond between two like atoms of a non-metal or metalloid to those atoms.", "The remaining notes are on the crystal's structure and ground state.", "r²SCAN+rVV10 can choose the wrong magnetic order, or give one to a crystal that really has none."], "caution": "The crystal's structure or ground state is in some doubt; see the notes after the results.", "structure": {"cell": {"a": 8.486, "b": 9.148, "c": 11.427, "alpha": 104.58, "beta": 96.06, "gamma": 111.36}, "sites": [["Gd", "2i", 0.0758, 0.9195, 0.7667], ["Gd", "2i", 0.2008, 0.5895, 0.8062], ["Gd", "2i", 0.3485, 0.0144, 0.0616], ["Gd", "2i", 0.4063, 0.8667, 0.6343], ["Gd", "2i", 0.4938, 0.2866, 0.8419], ["C", "2i", 0.3237, 0.859, 0.8357], ["C", "2i", 0.3946, 0.029, 0.842], ["Cl", "1a", 0, 0, 0], ["Cl", "2i", 0.1079, 0.4048, 0.2535], ["Cl", "2i", 0.0971, 0.8458, 0.5318], ["Cl", "2i", 0.159, 0.2542, 0.7859], ["Cl", "2i", 0.1821, 0.677, 0.0573], ["Cl", "2i", 0.261, 0.0873, 0.2922], ["Cl", "2i", 0.2975, 0.5366, 0.5905], ["Cl", "2i", 0.4524, 0.367, 0.0904], ["Cl", "2i", 0.4658, 0.8117, 0.3907]], "relaxed_in": "r²SCAN+rVV10", "starting_structure": "a calculated one from the Open Quantum Materials Database"}, "values": {"mean_charges_e": {"Gd": 1.85, "C": -1.43, "Cl": -0.75}, "charges_of_unlike_sites_e": {"Gd1": 1.87, "Gd2": 1.92, "Gd3": 1.7, "Gd4": 1.88, "Gd5": 1.89, "Cl1": -0.79, "Cl2": -0.73, "Cl3": -0.71, "Cl4": -0.77, "Cl5": -0.76, "Cl6": -0.76, "Cl7": -0.72, "Cl8": -0.79, "Cl9": -0.75}, "mean_basin_volumes_Å3": {"Gd": 17.0, "C": 14.2, "Cl": 31.9}}, "ground_state": {"method": "r²SCAN+rVV10", "program": "our DFT code", "energy_above_hull_meV_per_atom": 0, "magnetic_order": "antiferromagnetic"}, "notes_on_the_results": {"notes": ["The remaining notes are on the crystal's structure and ground state.", "In rougher runs, whose k-points may differ, another magnetic order lies only 2.4 meV per Gd above the one that is given, and has a gap in r²SCAN+rVV10 that is about 0.3 eV narrower.", "At its size, the gap in r²SCAN+rVV10 is typically 20 to 40% too narrow, by our tests, and can be under half the real one."]}, "run_times": {"this_property": ["Our DFT code, r²SCAN+rVV10 single point with Bader charges (62 atoms, 32 k-points, spin-polarised): 19 min on 16 vCPUs (AMD EPYC)."]}}